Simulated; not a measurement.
{"formula": "BaMg9Zn2", "space_group": "I4_1/amd", "property": "orbital make-up of the electronic states", "method": {"name": "r²SCAN, with Löwdin's projections of the states", "program": "our DFT code", "known_error": "In our tests on 61 crystals, our DFT code and VASP agreed within 0.05 eV on a centre and 1 point on a share nine times in ten, but another choice of orbitals often changes a share by 10 to 60% of itself, and typically moves a centre by 0.1 eV, or by 0.3 for an early metal's d and 0.7 for a metal's p."}, "notes": ["Our DFT code projects the states on free atoms' orbitals, made orthogonal by Löwdin's method, and our own script averages over energy, so counts and shares are approximate.", "A shell's centre is the mean energy of the middle 80% of its filled states, over all its element's atoms, and its marks are the means around their 10% and 90% points. Its count includes its share of the bonds, so a formally empty shell has one too.", "In our tests against measurement (in arXiv:1505.05245 and arXiv:2007.11150), r²SCAN put the d states of Zn and Cd 1.6 to 3.2 eV too high.", "Energies are from the Fermi level, and states are counted down to −17 eV. A shell may have gaps between its marks, so its centre is a mean and needn't be a level. Weight in a distant band can pull a mark far out, and the centre too.", "Densities of states are of both spins, and are converged to about 5%, except beside narrow peaks and in dips. Those at the Fermi level are averaged over about 0.1 eV, so beside a steep edge they take in its tail.", "The empty d shell of Ba is projected on for the shares, and not for the counts.", "The d shell of Ba is wide enough to take in part of the neighbours' states, so its weight at the Fermi level can be too high.", "These states are calculated without spin–orbit coupling, which would split Ba 5p."], "caution": "Some of these results are doubtful; see the notes after them.", "values": {"filled_shells": {"Ba 5p": {"electrons_per_atom": 6.0, "centre_eV": -13.95, "lower_mark_eV": -14.0, "upper_mark_eV": -13.9}, "Zn 3d": {"electrons_per_atom": 10.0, "centre_eV": -7.41, "lower_mark_eV": -7.5, "upper_mark_eV": -7.4}}, "states_at_the_fermi_level_per_eV_per_atom": 0.35, "mean_states_per_eV_per_atom_in_ranges_from_the_fermi_level": {"−1.5 to 0 eV": 0.43, "−0.3 to 0 eV": 0.32, "0 to 0.3 eV": 0.3, "0 to 1.5 eV": 0.38}, "shares_at_the_fermi_level_percent": {"Ba 5d": 21, "the rest": 79}, "states_at_the_fermi_level_per_eV_per_atom_of_its_element": {"Ba 5d": 0.87, "Zn 3d": 0.004}}, "structure": {"origin_choice": 2, "cell": {"a": 12.08, "c": 7.763}, "sites": [["Ba", "4a", 0, 0.75, 0.125], ["Mg", "4b", 0, 0.25, 0.375], ["Mg", "32i", 0.1241, 0.0497, 0.1918], ["Zn", "8d", 0, 0, 0.5]], "relaxed_in": "r²SCAN", "starting_structure": "a calculated one from the Alexandria database"}, "ground_state": {"method": "r²SCAN", "program": "our DFT code", "energy_above_hull_meV_per_atom": 0, "magnetic_order": "none"}, "notes_on_the_results": {"notes": ["Within 1.5 eV of the Fermi level the density of states, per eV and atom and averaged over about 0.1 eV, is highest (0.61) at −0.60 eV. It stays above half of that from −2.88 to −0.23 eV, which reaches beyond those 1.5 eV. Within 1.5 eV of the Fermi level it is lowest (0.28) at +0.15 eV.", "The rest of the states lies in shells that aren't named, such as most elements' outer s, or in no orbital, as between the atoms. At the Fermi level it is so large that the named shells are a poor description. Most metals' empty p shells aren't projected on, so their neighbours' counts and shares take in part of that weight."]}, "run_times": {"this_property": ["Our DFT code, r²SCAN single point with density of states, 2 runs (24 atoms, 6×6×6 k-mesh, 10×10×10 k-mesh for the density of states): 1.7 to 2.0 min each on 16 vCPUs (Intel Xeon).", "Of these, the runs added for the analysis of the shells (methods run: r²SCAN) used 28 vCPU-minutes.", "Of these, the runs added for the analysis of the Fermi level (methods run: r²SCAN) used 32 vCPU-minutes.", "A calculation may also rest on runs that weren't added for it."]}}